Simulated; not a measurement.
{"material": "amorphous SiO₂/largely crystalline HfO₂ with an oxide layer of 50% La and 50% Lu, at 3.6×10¹⁴ cations/cm²", "family": "thinner and thicker dipole layers between amorphous silica and largely crystalline hafnia", "design": {"dopant": "Lu", "codopant": "La", "share": 50, "cations": 4}, "added_cations_1e14_per_cm2": {"La": 1.81, "Lu": 1.81}, "method": "Learned potentials made this structure. NEP89 quenched the two films, and PET-MAD relaxed them, and then, with every mass set to 25 u, melted the middle of the stack at 5000 K, held it at 3200 K for 4.5 ps, cooled it to 1400 K in 9 ps and then to 100 K, and relaxed it. r²SCAN at 500 eV (PAW, Γ point, dipole correction) then relaxed it for up to 12 steps, towards 0.12 eV/Å. Atoms tagged 0 stayed where the potentials put them, and those tagged 2 moved as one body. The undoped stacks' and crystalline oxides' values were calculated beforehand in the DFT code, with the same PAW files. A threshold shift is the vacuum step of a blank, which is the same stack with a layer of HfO₂, less this stack's. The blank's layer has as many cations as this one. What HSE06 adds to the blank is taken from a blank with eight. No cell was tested for whether bonds still join the silica to the hafnia.", "check_against_measurements": "At this dose the method failed its check. With La, Al and Y, mean shifts from the blank were 0.165 V off, where predicting no shift gives 0.166, though the three came out in the measured order. From the stack with no layer, which wasn't the check's zero, they were 0.05 V off. The measured values were interpolated or scaled from other doses, and the other elements and quantities are unchecked at this one. Measured with La alone, in other stacks: −55 mV for each 10¹⁴/cm² (Suarez-Segovia et al., IEEE Electron Device Letters), and −0.35 V from a cap of unknown dose (Sato et al., VLSI Symposium 2008). No measured shift was compared for Lu.", "limits": "There is no silicon channel, gate metal or fixed charge, and the layer was put at the interface by hand. The potentials have no explicit long-range electrostatics. PET-MAD's energies favour large dipoles more than r²SCAN's do, so it probably exaggerates differences between layers. The slab's free faces can set its gap. The melt's height is fixed by an assumed volume for each oxide, which the added thickness mostly repeats.", "note": "This is one small glass. Its step scatters from glass to glass by 0.6 to 1.2 V, depending on the layer, so only the mean of many is a prediction. A state's shares are as the DFT code divides it among the atoms, and another division would give other shares.", "zero_of_the_shifts": "The blank only adds HfO₂ to HfO₂, which should shift nothing, yet its vacuum step lies 0.21 ± 0.05 V from that of the stack with no layer, for an unknown cause. So the zero of these shifts is unsure by about that much, and those from the blank were mostly more negative than the measured ones.", "threshold_shift_of_all_cells_V": {"mean": -0.319, "standard_error": 0.07, "cells": 128, "mean_from_the_stack_with_no_layer": -0.106}, "r2SCAN": {"vacuum_step_hafnia_less_silica_eV": -0.473, "slab_gap_eV": 4.157, "highest_filled_state_shares": {"O": 0.95, "Si": 0.0, "Hf": 0.05, "Lu": 0.0, "La": 0.0}, "lowest_empty_state_shares": {"O": 0.49, "Si": 0.02, "Hf": 0.45, "Lu": 0.02, "La": 0.03}, "threshold_shift_V": -0.191, "largest_force_left_eV_per_angstrom": 0.12, "dopants": {"La": {"effective_coordination_number": 5.25, "oxygen_bond_angstrom": 2.376, "share_of_its_oxygens_on_Si": 0.5, "share_of_its_oxygens_on_Hf": 0.7}, "Lu": {"effective_coordination_number": 5.31, "oxygen_bond_angstrom": 2.205, "share_of_its_oxygens_on_Si": 0.36, "share_of_its_oxygens_on_Hf": 0.82}}, "Si_O_Si_bridges": 41, "oxygens_on_one_Si": 14, "O_O_bonds": 0}, "structure_from_the_learned_potentials": {"cell_angstrom": [10.5, 10.5, 28.0], "elements": "O O O O O O O O O Si O O Si Si O Si Si Si O O O O O O O Si O O O O O Si O O O O O O O O O O Si Si Si O Si O O O Si O O O Si Si O O Si Si Si O Si O Si Si O O Si O Si Si O Hf O O Hf Hf Hf O O Hf Hf O O O O Hf O O O O Hf Hf Hf Hf Hf O O O O Hf Hf O O O Hf O Hf O O O Hf Hf O O Hf O O Hf O Hf O O O Hf Hf O O O O O O Hf O O O O O O O O O O O O Lu O O Lu O La La O", "tags": "0110111011010100010100100010011100100001110011011111110100010000010011112111221212211112112211111122211222221222112122222212122111112212221211111111111111", "positions_angstrom": [[2.528, 2.356, 7.822], [2.83, 7.606, 11.028], [9.251, 8.697, 10.754], [9.384, 2.866, 5.55], [5.867, 8.567, 15.019], [10.054, 1.881, 14.943], [0.7, 1.698, 12.601], [5.701, 1.542, 8.208], [4.615, 2.155, 10.676], [1.663, 7.813, 9.954], [9.777, 0.232, 5.819], [0.588, 6.78, 10.56], [1.121, 2.605, 8.596], [10.41, 1.946, 11.241], [4.651, 5.591, 5.28], [5.046, 5.304, 8.434], [5.757, 1.38, 6.595], [9.985, 9.758, 9.814], [10.267, 6.33, 7.635], [9.733, 0.665, 10.528], [6.161, 8.542, 7.937], [0.676, 4.146, 8.44], [7.667, 8.594, 12.821], [8.3, 8.687, 6.268], [2.06, 7.514, 8.42], [2.782, 2.344, 6.204], [3.636, 9.42, 12.67], [6.246, 7.569, 5.494], [6.214, 5.723, 7.402], [7.144, 7.471, 10.26], [1.058, 9.322, 9.953], [10.077, 5.723, 11.222], [2.756, 3.814, 5.516], [6.211, 10.37, 6.12], [7.176, 2.058, 10.189], [10.495, 1.789, 7.755], [9.468, 9.701, 8.274], [2.093, 6.323, 6.111], [4.251, 1.66, 5.982], [5.061, 8.909, 10.468], [1.076, 2.369, 10.182], [5.026, 7.265, 12.645], [6.706, 8.83, 6.44], [8.045, 3.649, 6.136], [4.156, 8.253, 11.706], [6.328, 3.573, 12.068], [3.29, 5.213, 6.098], [8.818, 6.438, 12.033], [9.172, 2.998, 11.505], [4.86, 6.626, 9.332], [4.765, 2.954, 12.12], [5.596, 4.02, 9.214], [9.938, 7.498, 14.481], [0.26, 5.038, 12.52], [1.117, 7.121, 7.149], [7.587, 2.574, 11.681], [1.428, 1.684, 5.555], [7.371, 4.934, 5.308], [9.78, 4.975, 8.401], [0.816, 1.241, 14.186], [6.162, 5.963, 5.797], [6.855, 2.518, 6.159], [9.676, 9.382, 6.703], [8.59, 4.231, 7.576], [10.389, 1.69, 6.123], [5.845, 7.923, 9.418], [3.717, 4.89, 7.628], [0.492, 8.458, 6.458], [8.118, 7.845, 11.498], [9.311, 5.113, 9.931], [5.74, 2.44, 9.536], [0.194, 9.675, 17.717], [3.527, 9.149, 22.72], [4.619, 7.083, 14.685], [6.111, 2.837, 15.291], [3.2, 2.819, 18.128], [1.778, 2.749, 22.29], [1.778, 7.998, 22.288], [9.33, 5.6, 14.155], [7.029, 6.708, 22.656], [4.728, 1.728, 13.238], [3.527, 5.334, 21.19], [5.278, 7.997, 22.288], [0.23, 5.483, 19.049], [7.588, 6.322, 15.056], [4.611, 0.795, 16.681], [8.19, 3.963, 14.522], [0.031, 0.084, 21.189], [0.087, 0.149, 19.086], [2.209, 1.927, 14.665], [0.025, 3.899, 22.714], [5.276, 9.464, 20.9], [1.796, 1.578, 18.657], [3.405, 9.581, 17.038], [5.168, 1.732, 18.515], [1.853, 6.777, 18.636], [7.006, 4.582, 16.123], [0.105, 2.607, 18.136], [0.028, 6.71, 22.656], [3.529, 1.459, 22.662], [1.778, 4.213, 20.898], [8.764, 1.255, 18.338], [3.889, 4.684, 17.387], [8.78, 9.468, 20.896], [1.78, 1.486, 20.708], [8.781, 6.739, 20.702], [8.778, 2.747, 22.283], [0.029, 9.151, 22.714], [8.076, 1.897, 14.902], [7.025, 3.898, 22.709], [5.274, 1.485, 20.702], [7.029, 1.458, 22.653], [10.46, 4.505, 17.326], [4.238, 2.155, 15.14], [5.278, 6.736, 20.705], [3.505, 3.91, 15.517], [5.276, 2.748, 22.283], [8.777, 4.216, 20.895], [8.783, 1.488, 20.7], [0.027, 5.333, 21.188], [1.78, 6.735, 20.705], [7.028, 0.081, 21.187], [8.573, 5.0, 17.263], [3.528, 3.9, 22.716], [7.502, 0.025, 14.964], [7.027, 5.333, 21.188], [3.528, 0.082, 21.194], [9.261, 10.116, 17.116], [3.489, 5.537, 19.126], [1.931, 5.447, 17.12], [0.239, 4.755, 15.274], [3.545, 0.395, 19.012], [1.781, 9.462, 20.896], [8.779, 8.0, 22.284], [0.507, 8.148, 17.852], [3.528, 6.708, 22.66], [0.028, 1.458, 22.66], [5.275, 4.214, 20.894], [3.263, 8.522, 15.413], [7.028, 9.149, 22.713], [6.915, 0.708, 18.913], [5.637, 3.583, 17.846], [3.616, 3.954, 12.521], [8.099, 2.361, 16.936], [1.568, 0.006, 17.178], [5.22, 5.789, 16.21], [2.065, 4.399, 13.913], [7.61, 1.467, 12.845], [2.786, 6.348, 14.084], [8.075, 8.471, 15.061], [0.796, 10.162, 14.333], [1.526, 8.255, 13.614], [5.95, 10.141, 13.218], [3.312, 8.149, 18.26]]}, "structure_after_r2SCAN": {"cell_angstrom": [10.5, 10.5, 28.0], "elements": "O O O O O O O O O Si O O Si Si O Si Si Si O O O O O O O Si O O O O O Si O O O O O O O O O O Si Si Si O Si O O O Si O O O Si Si O O Si Si Si O Si O Si Si O O Si O Si Si O Hf O O Hf Hf Hf O O Hf Hf O O O O Hf O O O O Hf Hf Hf Hf Hf O O O O Hf Hf O O O Hf O Hf O O O Hf Hf O O Hf O O Hf O Hf O O O Hf Hf O O O O O O Hf O O O O O O O O O O O O Lu O O Lu O La La O", "tags": "0110111011010100010100100010011100100001110011011111110100010000010011112111221212211112112211111122211222221222112122222212122111112212221211111111111111", "positions_angstrom": [[2.528, 2.356, 7.822], [2.832, 7.672, 11.019], [9.268, 8.726, 10.748], [9.384, 2.866, 5.55], [5.864, 8.86, 14.907], [10.028, 2.169, 14.774], [0.626, 1.381, 12.534], [5.701, 1.542, 8.208], [4.616, 2.266, 10.691], [1.665, 7.846, 9.949], [9.777, 0.232, 5.819], [0.583, 6.805, 10.514], [1.121, 2.605, 8.596], [10.411, 1.902, 11.208], [4.651, 5.591, 5.28], [5.046, 5.304, 8.434], [5.757, 1.38, 6.595], [9.988, 9.775, 9.796], [10.267, 6.33, 7.635], [9.673, 0.706, 10.418], [6.161, 8.542, 7.937], [0.676, 4.146, 8.44], [7.658, 8.742, 12.766], [8.3, 8.687, 6.268], [2.06, 7.514, 8.42], [2.782, 2.344, 6.204], [3.625, 9.575, 12.594], [6.246, 7.569, 5.494], [6.214, 5.723, 7.402], [7.127, 7.525, 10.257], [1.063, 9.36, 9.941], [10.06, 5.787, 11.206], [2.756, 3.814, 5.516], [6.211, 10.37, 6.12], [7.182, 2.075, 10.186], [10.495, 1.789, 7.755], [9.468, 9.701, 8.274], [2.093, 6.323, 6.111], [4.251, 1.66, 5.982], [5.029, 8.979, 10.398], [1.105, 2.344, 10.182], [5.057, 7.447, 12.62], [6.706, 8.83, 6.44], [8.045, 3.649, 6.136], [4.141, 8.369, 11.669], [6.388, 3.707, 11.984], [3.29, 5.213, 6.098], [8.801, 6.519, 12.011], [9.24, 3.026, 11.462], [4.857, 6.629, 9.33], [4.824, 3.109, 12.113], [5.631, 4.03, 9.186], [9.926, 7.795, 14.347], [0.243, 5.122, 12.511], [1.117, 7.121, 7.149], [7.634, 2.678, 11.635], [1.428, 1.684, 5.555], [7.371, 4.934, 5.308], [9.78, 4.975, 8.401], [0.848, 1.493, 14.176], [6.162, 5.963, 5.797], [6.855, 2.518, 6.159], [9.676, 9.382, 6.703], [8.59, 4.231, 7.576], [10.389, 1.69, 6.123], [5.82, 7.943, 9.411], [3.717, 4.89, 7.628], [0.492, 8.458, 6.458], [8.097, 7.926, 11.482], [9.295, 5.148, 9.926], [5.746, 2.458, 9.531], [0.228, 10.342, 17.702], [3.542, 9.832, 22.727], [4.592, 7.395, 14.657], [6.075, 3.211, 15.204], [3.245, 3.428, 18.268], [1.793, 3.431, 22.297], [1.794, 8.68, 22.295], [9.34, 5.846, 14.134], [7.045, 7.391, 22.664], [4.764, 1.902, 13.242], [3.542, 6.016, 21.197], [5.293, 8.679, 22.296], [0.244, 6.146, 19.041], [7.608, 6.59, 15.013], [4.524, 1.288, 16.646], [8.21, 4.229, 14.486], [0.047, 0.766, 21.196], [0.108, 0.769, 19.105], [2.164, 2.414, 14.422], [0.041, 4.581, 22.721], [5.292, 10.146, 20.908], [1.822, 2.186, 18.692], [3.322, 10.087, 16.966], [5.173, 2.243, 18.516], [1.899, 7.392, 18.633], [7.03, 4.886, 16.111], [0.112, 3.22, 18.138], [0.044, 7.392, 22.663], [3.544, 2.141, 22.67], [1.794, 4.895, 20.905], [8.782, 1.876, 18.354], [3.886, 5.193, 17.409], [8.795, 10.15, 20.904], [1.795, 2.169, 20.715], [8.796, 7.421, 20.709], [8.793, 3.429, 22.29], [0.044, 9.833, 22.721], [8.063, 2.153, 14.888], [7.04, 4.58, 22.716], [5.29, 2.167, 20.709], [7.044, 2.14, 22.66], [10.507, 5.1, 17.353], [4.222, 2.581, 15.074], [5.293, 7.418, 20.712], [3.418, 4.277, 15.61], [5.291, 3.43, 22.29], [8.792, 4.898, 20.902], [8.799, 2.17, 20.708], [0.043, 6.015, 21.195], [1.796, 7.417, 20.712], [7.043, 0.764, 21.194], [8.604, 5.433, 17.231], [3.543, 4.582, 22.723], [7.491, 0.281, 14.968], [7.042, 6.015, 21.195], [3.543, 0.764, 21.201], [9.292, 10.797, 17.135], [3.527, 6.17, 19.108], [1.972, 6.063, 17.112], [0.29, 5.135, 15.287], [3.544, 1.001, 19.041], [1.796, 10.144, 20.903], [8.794, 8.682, 22.292], [0.601, 8.816, 17.777], [3.543, 7.39, 22.667], [0.044, 2.14, 22.667], [5.291, 4.896, 20.901], [3.302, 8.842, 15.464], [7.044, 9.831, 22.72], [6.938, 1.296, 18.946], [5.672, 4.064, 17.804], [3.74, 4.149, 12.62], [8.046, 2.833, 16.864], [1.591, 0.695, 17.205], [5.233, 6.147, 16.146], [2.068, 4.729, 13.912], [7.626, 1.636, 12.848], [2.761, 6.71, 14.02], [8.047, 8.705, 14.984], [1.045, 10.508, 14.737], [1.52, 8.638, 13.686], [5.944, 10.35, 13.129], [3.343, 8.796, 18.318]]}, "run_times": ["melt and quench of 2 cells with the learned potential PET-MAD, 64 runs (154 atoms): 2,233 to 4,545 s each on 4 vCPUs (AMD EPYC, Intel Xeon).", "r²SCAN relaxation, 128 runs (154 atoms): 103 to 852 s each on 16 vCPUs (AMD EPYC, Intel Xeon).", "HSE06 single point, 4 runs (154 atoms): 422 to 694 s each on 16 vCPUs (AMD EPYC)."]}